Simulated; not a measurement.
{"material": "Im-3m Mo(100) on R32 Ni₃S₂(10-11)", "family": "joints between two conductors", "design": {"substrate": "Ni3S2", "film": "Mo", "fit": 1}, "method": "One abrupt interface between two stoichiometric slabs in vacuum, at 0 K, with the film strained to the substrate. Indices are on the axes of each space group's standard setting. Each crystal was relaxed beforehand in r²SCAN+rVV10 in VASP. The learned potential PET-MAD ranked its faces and endings, and with D3 chose the arrangement, and but for magnetic metals and some other magnets set the film's thinning and inner displacements and each slab's far face, which DFT holds as they are. r²SCAN+rVV10 in our DFT code (PAW, 480 eV, dipole correction) relaxed up to 6 Å on each side of the interface, and the same atoms of each slab alone, for up to three pairs of endings. The values are those of the pair with the highest work of separation less the cost of its two cuts, which is the potential's less what the bare slabs gain in DFT.", "check_against_measurements": {"summary": "The works were compared with published values for 30 pairs. The 6 pairs of solid elements, whose values rest on estimated surface energies, were 0.27 J/m² off (root mean square), but the 24 of a metal on a carbide, nitride or boride, mostly measured as liquid drops and then raised by 28% (the median by which the solid metals' calculated surface energies exceed their liquids' measured surface tensions), were 1.3 J/m² too high on average, and their differences hardly beat predicting none (1.15 against 1.26 J/m²). The work functions of 41 faces, nearly all of elements, were 0.31 eV off, and 0.11 eV too low on average. Works between other compounds, and the distance, are unchecked. About a fifth of the library was added after this comparison: most of its magnets, ordered alloys and semimetals, every crystal of over 24 atoms, and those with Pr, Nd or a noble gas.", "properties": {"work of separation": {"bar": "missed, with an error in a change of 1.18 J/m², against a bar of 0.45 and 1.44 for predicting no change", "least_change_taken_as_resolved": "1.45 J/m²"}, "contact potential": {"bar": "missed, with an error in a change of 0.41 eV, against a bar of 0.30 and 0.82 for predicting no change", "least_change_taken_as_resolved": "0.45 eV"}}}, "warnings": ["Nothing tests how far the two crystals would react in time, or whether this interface could be grown. Other faces, endings or oxygen contents can give very different values."], "substrate": {"formula": "Ni3S2", "space_group": "R32", "lattice_lengths_A": [5.659, 5.659, 7.032], "face": "(10-11)", "cells_in_the_ending": 1, "outer_planes_before_relaxing": "NiS, Ni at 1.0 Å, NiS at 2.0 Å", "on_the_relaxed_bare_face": "each element's outermost atom lies at a depth of 0.0 Å for S and 0.1 Å for Ni", "bare_work_function_eV": 4.7}, "film": {"formula": "Mo", "space_group": "Im-3m", "lattice_lengths_A": [3.149, 3.149, 3.149], "face": "(100)", "cells_in_the_ending": 1, "outer_planes_before_relaxing": "Mo, Mo at 1.6 Å", "note": "The lattice lengths are the unstrained crystal's, and the bare levels the strained film's.", "bare_work_function_eV": 3.87}, "fit": "8 cells of Mo(100) on 5 of Ni₃S₂(10-11), with [011] along [2-31-1], in 80.9 Å² and 139 atoms; the film is strained by +1.5% and +0.5% in the plane and −0.5% along its normal", "values": {"work_of_separation_J_per_m2": 3.26, "shortest_distance_across_A": 2.32, "contact_potential_eV": -0.83}, "standard_errors": {}, "definitions": {"work_of_separation_J_per_m2": "The energy to part the interface into two relaxed slabs, with the film still strained.", "shortest_distance_across_A": "The shortest distance between an atom of the substrate and one of the film.", "contact_potential_eV": "The film's work function less the substrate's, on the bare faces that join."}, "search": ["the learned potential PET-MAD, with D3's dispersion, relaxed 32 placings, and has a work of separation of 3.43 J/m² for this one", "Ni₃S₂ ends, before relaxing and in one cell of its face, in NiS, Ni at 1.0 Å, NiS at 2.0 Å"], "other_endings": [], "bonding": "shortest distance across 2.32 Å (Mo–S, the film's atom first); contacts within 1.17 times their covalent radii and 0.7 Å of both atoms' shortest: Mo–S 11.1 per nm² at 2.32–2.92 Å, Mo–Ni 27.2 per nm² at 2.38–2.97 Å", "structure": {"cell_A": [[-8.004, 4.021, 0.0], [-4.099, -8.042, 0.0], [0.0, 0.0, 35.84]], "symbols": "Ni S Ni S Ni Ni S Ni S Ni Ni S Ni S Ni Ni S Ni S Ni Ni S Ni S Ni Ni S Ni S Ni Ni S Ni S Ni Ni S Ni S Ni Ni S Ni S Ni Ni S Ni S Ni Ni S Ni S Ni Ni S Ni S Ni Ni S Ni S Ni Ni S Ni S Ni Ni S Ni S Ni Mo Mo Mo Mo Mo Mo Mo Mo Mo Mo Mo Mo Mo Mo Mo Mo Mo Mo Mo Mo Mo Mo Mo Mo Mo Mo Mo Mo Mo Mo Mo Mo Mo Mo Mo Mo Mo Mo Mo Mo Mo Mo Mo Mo Mo Mo Mo Mo Mo Mo Mo Mo Mo Mo Mo Mo Mo Mo Mo Mo Mo Mo Mo Mo", "substrate_atoms": 75, "positions_from_the_learned_potential_A": [[-5.07, -3.8, 6.67], [-7.07, -2.97, 6.54], [-6.98, -0.95, 7.53], [-4.96, -0.92, 8.56], [-7.96, -2.91, 8.63], [-5.03, -3.98, 10.56], [-7.02, -2.98, 10.6], [-6.99, -0.99, 11.58], [-5.0, -0.96, 12.56], [-8.03, -2.95, 12.63], [-5.25, -4.06, 14.48], [-7.07, -2.82, 14.64], [-7.15, -0.84, 15.98], [-5.06, -0.87, 16.76], [-4.46, -3.13, 16.55], [-5.03, 0.22, 6.67], [-7.03, 1.05, 6.54], [-6.94, 3.07, 7.53], [-9.02, -4.94, 8.56], [-7.92, 1.11, 8.63], [-4.99, 0.04, 10.56], [-6.98, 1.04, 10.6], [-6.95, 3.03, 11.58], [-9.02, -4.95, 12.61], [-8.0, 1.04, 12.63], [-5.08, -0.04, 14.61], [-7.03, 0.97, 14.62], [-6.92, 3.04, 15.55], [-9.1, -5.04, 16.6], [-3.84, 1.2, 16.48], [-9.05, 0.22, 6.67], [-3.05, -2.97, 6.54], [-2.96, -0.95, 7.53], [-0.94, -0.92, 8.56], [-3.94, -2.91, 8.63], [-9.01, 0.04, 10.56], [-2.99, -2.98, 10.6], [-2.97, -0.99, 11.58], [-0.97, -0.99, 12.55], [-4.05, -2.97, 12.59], [-9.14, 0.07, 14.59], [-3.22, -3.08, 14.61], [-3.09, -1.13, 15.73], [-0.97, -1.2, 16.39], [-7.35, 1.49, 17.35], [-1.01, 0.22, 6.67], [-3.01, 1.05, 6.54], [-7.02, -4.97, 7.53], [-5.0, -4.94, 8.56], [-3.9, 1.11, 8.63], [-0.97, 0.04, 10.56], [-2.95, 1.04, 10.6], [-7.03, -5.01, 11.58], [-5.05, -5.02, 12.54], [-4.0, 1.04, 12.61], [-1.0, -0.0, 14.57], [-3.01, 0.83, 14.54], [-7.03, -4.33, 16.28], [-5.09, -5.2, 16.73], [-4.24, -7.28, 17.09], [-9.09, -3.8, 6.67], [-11.09, -2.97, 6.54], [-3.0, -4.97, 7.53], [-8.98, -0.92, 8.56], [-3.98, -6.93, 8.63], [-9.05, -3.98, 10.56], [-11.04, -2.98, 10.6], [-3.01, -5.01, 11.58], [-9.02, -0.94, 12.57], [-4.07, -7.01, 12.57], [-9.01, -3.85, 14.71], [-11.08, -3.05, 14.51], [-3.2, -5.2, 15.64], [-9.34, -0.64, 16.61], [-9.02, -2.67, 17.15], [-4.27, -7.27, 29.3], [-1.2, -1.24, 27.97], [-4.28, -7.27, 26.32], [-1.21, -1.24, 24.8], [-4.27, -7.27, 23.18], [-1.2, -1.24, 21.71], [-4.29, -7.23, 19.97], [-1.23, -1.18, 18.69], [-8.28, -5.26, 29.3], [-5.21, 0.77, 27.97], [-8.28, -5.26, 26.32], [-5.21, 0.77, 24.8], [-8.29, -5.26, 23.2], [-5.21, 0.78, 21.69], [-8.26, -5.26, 20.08], [-5.2, 0.7, 18.6], [-9.25, -2.24, 29.3], [-10.28, -4.26, 27.97], [-9.26, -2.25, 26.32], [-10.28, -4.26, 24.8], [-9.26, -2.25, 23.2], [-10.3, -4.25, 21.64], [-9.26, -2.3, 20.02], [-10.26, -4.41, 18.56], [-2.22, -3.25, 29.3], [-3.25, -5.26, 27.97], [-2.23, -3.25, 26.32], [-3.26, -5.26, 24.8], [-2.22, -3.26, 23.21], [-3.24, -5.27, 21.64], [-2.23, -3.26, 20.1], [-3.27, -5.15, 18.45], [-5.25, -4.25, 29.3], [-6.28, -6.27, 27.97], [-5.26, -4.26, 26.32], [-6.28, -6.27, 24.8], [-5.25, -4.27, 23.21], [-6.26, -6.27, 21.66], [-5.23, -4.23, 20.1], [-6.33, -6.18, 18.5], [-6.23, -1.24, 29.3], [-7.25, -3.25, 27.97], [-6.23, -1.24, 26.32], [-7.26, -3.25, 24.8], [-6.23, -1.24, 23.22], [-7.27, -3.26, 21.71], [-6.23, -1.27, 20.12], [-7.14, -3.3, 18.68], [-7.2, 1.78, 29.3], [-8.23, -0.24, 27.97], [-7.21, 1.77, 26.32], [-8.23, -0.24, 24.8], [-7.21, 1.77, 23.21], [-8.24, -0.25, 21.68], [-7.22, 1.77, 20.06], [-8.27, -0.36, 18.64], [-3.2, -0.23, 29.3], [-4.23, -2.25, 27.97], [-3.21, -0.24, 26.32], [-4.23, -2.25, 24.8], [-3.2, -0.23, 23.23], [-4.22, -2.24, 21.73], [-3.2, -0.21, 20.13], [-4.19, -2.14, 18.74]], "relaxed_positions_A": [[-5.07, -3.8, 6.67], [-7.07, -2.97, 6.54], [-6.98, -0.95, 7.53], [-4.96, -0.92, 8.56], [-7.96, -2.91, 8.63], [-5.03, -3.98, 10.56], [-7.02, -2.98, 10.6], [-6.99, -0.99, 11.58], [-5.0, -0.97, 12.56], [-8.03, -2.96, 12.64], [-5.21, -4.04, 14.54], [-7.07, -2.87, 14.68], [-7.12, -0.92, 15.94], [-5.06, -0.85, 16.74], [-4.26, -3.15, 16.57], [-5.03, 0.22, 6.67], [-7.03, 1.05, 6.54], [-6.94, 3.07, 7.53], [-9.02, -4.94, 8.56], [-7.92, 1.11, 8.63], [-4.99, 0.04, 10.56], [-6.98, 1.04, 10.6], [-6.95, 3.03, 11.58], [-9.02, -4.96, 12.61], [-7.99, 1.04, 12.63], [-5.05, -0.03, 14.59], [-7.03, 0.99, 14.64], [-6.92, 3.07, 15.59], [-9.12, -5.08, 16.64], [-3.86, 1.16, 16.47], [-9.05, 0.22, 6.67], [-3.05, -2.97, 6.54], [-2.96, -0.95, 7.53], [-0.94, -0.92, 8.56], [-3.94, -2.91, 8.63], [-9.01, 0.04, 10.56], [-2.99, -2.98, 10.6], [-2.97, -0.99, 11.58], [-0.96, -0.99, 12.55], [-4.05, -2.98, 12.6], [-9.11, 0.07, 14.6], [-3.14, -3.07, 14.59], [-3.07, -1.12, 15.73], [-0.97, -1.14, 16.41], [-7.4, 1.58, 17.41], [-1.01, 0.22, 6.67], [-3.01, 1.05, 6.54], [-7.02, -4.97, 7.53], [-5.0, -4.94, 8.56], [-3.9, 1.11, 8.63], [-0.97, 0.04, 10.56], [-2.95, 1.04, 10.6], [-7.03, -5.01, 11.58], [-5.04, -5.01, 12.56], [-3.99, 1.04, 12.61], [-0.98, 0.0, 14.57], [-2.99, 0.85, 14.54], [-7.08, -4.53, 16.2], [-5.06, -5.13, 16.72], [-4.24, -7.25, 17.14], [-9.09, -3.8, 6.67], [-11.09, -2.97, 6.54], [-3.0, -4.97, 7.53], [-8.98, -0.92, 8.56], [-3.98, -6.93, 8.63], [-9.05, -3.98, 10.56], [-11.04, -2.98, 10.6], [-3.01, -5.01, 11.58], [-9.01, -0.96, 12.57], [-4.06, -7.01, 12.58], [-9.03, -3.86, 14.73], [-11.07, -3.04, 14.52], [-3.17, -5.2, 15.65], [-9.28, -0.72, 16.58], [-8.85, -2.7, 17.18], [-4.24, -7.24, 29.29], [-1.17, -1.21, 27.97], [-4.25, -7.24, 26.31], [-1.18, -1.21, 24.79], [-4.25, -7.24, 23.15], [-1.18, -1.21, 21.7], [-4.25, -7.2, 20.0], [-1.23, -1.1, 18.72], [-8.25, -5.23, 29.29], [-5.17, 0.8, 27.97], [-8.25, -5.23, 26.31], [-5.18, 0.8, 24.79], [-8.26, -5.23, 23.18], [-5.19, 0.81, 21.69], [-8.22, -5.22, 20.07], [-5.17, 0.78, 18.59], [-9.22, -2.21, 29.29], [-10.25, -4.22, 27.97], [-9.23, -2.21, 26.31], [-10.25, -4.23, 24.79], [-9.23, -2.22, 23.17], [-10.26, -4.22, 21.65], [-9.22, -2.27, 20.02], [-10.26, -4.32, 18.58], [-2.19, -3.22, 29.29], [-3.22, -5.23, 27.97], [-2.2, -3.22, 26.31], [-3.23, -5.23, 24.79], [-2.2, -3.23, 23.18], [-3.21, -5.23, 21.65], [-2.19, -3.24, 20.08], [-3.22, -5.12, 18.48], [-5.22, -4.22, 29.29], [-6.25, -6.24, 27.97], [-5.23, -4.22, 26.31], [-6.25, -6.24, 24.79], [-5.23, -4.23, 23.19], [-6.24, -6.23, 21.66], [-5.18, -4.2, 20.11], [-6.35, -6.15, 18.5], [-6.2, -1.21, 29.29], [-7.22, -3.22, 27.97], [-6.2, -1.21, 26.31], [-7.23, -3.22, 24.79], [-6.21, -1.21, 23.19], [-7.24, -3.23, 21.7], [-6.21, -1.22, 20.12], [-7.0, -3.28, 18.66], [-7.17, 1.81, 29.29], [-8.2, -0.2, 27.97], [-7.18, 1.81, 26.31], [-8.2, -0.21, 24.79], [-7.18, 1.81, 23.19], [-8.21, -0.21, 21.68], [-7.2, 1.8, 20.09], [-8.27, -0.32, 18.63], [-3.17, -0.2, 29.29], [-4.2, -2.21, 27.97], [-3.18, -0.2, 26.31], [-4.2, -2.22, 24.79], [-3.18, -0.2, 23.2], [-4.19, -2.21, 21.73], [-3.19, -0.17, 20.12], [-4.21, -2.1, 18.71]], "largest_force_eV_per_A": 0.053}, "run_times": ["structure search with the learned potential PET-MAD and D3 (139 atoms): 202 s on 16 vCPUs (AMD EPYC).", "r²SCAN+rVV10 relaxation of a slab in our DFT code, 3 runs (64 to 139 atoms): 59 to 339 s each on 16 vCPUs (AMD EPYC, Intel Xeon).", "r²SCAN+rVV10 single point of a slab in our DFT code, 3 runs (64 to 139 atoms): 67 to 445 s each on 16 vCPUs (Intel Xeon)."]}